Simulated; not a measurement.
{"formula": "Sb2O2S", "space_group": "P2_1/m", "property": "Mössbauer parameters", "of": {"nucleus": "121Sb"}, "method": {"name": "r²SCAN+rVV10", "program": "dft", "known_error": "In our tests its isomer shifts missed 16 measured ones by 0.5 mm/s on average, and its quadrupole couplings missed 83 measured ones of various elements, three of them Sb's, by 10% in the median."}, "notes": ["The parameters are for atoms at rest. Velocities are for the γ ray of 37.13 keV. The coupling is eQVzz, for the ground level's tabulated quadrupole moment Q of −543 mb (Stone, IAEA, INDC(NDS)-0833, 2021). A site's number counts its element's sites in the structure's order.", "The isomer shift is against InSb, from the density at the nucleus by a straight line that is fitted to the measured shifts of 16 sites. In our tests that line put InSb itself at +0.47 mm/s, and not at zero. How well it ranks similar crystals hasn't been tested.", "Spin–orbit coupling is left out, which can move the gradients at and beside Sb. In our tests it moved some heavy elements' by next to nothing, and Bi's in Bi₂Se₃ by over half.", "The remaining notes are on the crystal's structure and ground state.", "The gap in r²SCAN+rVV10 is typically 20 to 30% too narrow, by our tests."], "structure": {"cell": {"a": 5.686, "b": 3.469, "c": 10.946, "beta": 101.26}, "sites": [["Sb", "2e", 0.0136, 0.25, 0.3105], ["Sb", "2e", 0.7531, 0.25, 0.9357], ["O", "2e", 0.1034, 0.25, 0.9349], ["O", "2e", 0.2408, 0.25, 0.1894], ["S", "2e", 0.7515, 0.25, 0.565]], "relaxed_in": "r²SCAN+rVV10", "starting_structure": "a calculated one from the Alexandria database"}, "values": {"sites": {"Sb1": {"isomer_shift_mm_per_s": -3.59, "quadrupole_coupling_mm_per_s": 13.56, "Vzz_1e21_V_per_m2": -30.9, "asymmetry": 0.48, "Vzz_axis": "at 62° to its shortest bond (to O)"}, "Sb2": {"isomer_shift_mm_per_s": -4.7, "quadrupole_coupling_mm_per_s": 18.59, "Vzz_1e21_V_per_m2": -42.4, "asymmetry": 0.22, "Vzz_axis": "along a (towards a neighbouring O)"}}, "mean_isomer_shift_mm_per_s": -4.15}, "ground_state": {"method": "r²SCAN+rVV10", "program": "dft", "energy_above_hull_meV_per_atom": 117, "magnetic_order": "none"}, "notes_on_the_results": {"notes": ["By Löwdin's projections, Sb1's valence shell holds 1.76 s and 2.31 p electrons, of which the p orbital along the axis of Vzz holds 0.98 electrons, and the two across it 0.67 each on average; Sb2's valence shell holds 1.72 s and 1.92 p electrons, of which the p orbital along the axis of Vzz holds 0.85 electrons, and the two across it 0.54 each on average. These counts move charge from anions to cations, so they compare only between sites with like neighbours, and to about 0.03 electron. In our tests such counts followed large changes of a gradient, but not always those of about 10%. In a few test crystals an s electron was worth about −19 mm/s of shift, and a p electron +1.", "The remaining notes are on the crystal's structure and ground state.", "Another structure of this formula, one built by analogy with a form of Bi₂O₂S, in space group Pnnm, whose strongest bonds, judged by their lengths, form a three-dimensional network, lies 28 meV per atom below the crystal."]}, "run_times": {"this_property": ["r²SCAN+rVV10 single point with electric field gradients (10 atoms, 210 k-points): 8 s on 16 vCPUs (AMD EPYC).", "r²SCAN+rVV10 single point (10 atoms, 210 k-points): 9 s on 16 vCPUs (AMD EPYC).", "Together these used 4.5 vCPU-minutes."]}}